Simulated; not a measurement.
{"formula": "YNi3Si2", "space_group": "P6_3/mmc", "property": "plasma frequency and Fermi velocity", "method": {"name": "r²SCAN", "program": "The DFT code and BoltzTraP2 26.3.1", "known_error": "In our tests on 28 metals, its plasma frequencies missed the measured ones by 13% in the median and were mostly too high, most of all in the magnets Fe and FeSn, at 1.7 and 2.6 times the measured."}, "notes": ["BoltzTraP2 interpolated the bands from 244 irreducible k-points. The sums over the Fermi surface are at 300 K, without spin–orbit coupling. The plasma frequency is Drude's, unscreened. All electrons are taken to have one mean free path λ, which isn't calculated. Correlations that make electrons heavier are left out."], "caution": "The crystal's structure or ground state is in some doubt; see the notes after the results.", "values": {"plasma_frequency_eV": 4.95, "rms_fermi_velocity_1e5_m_per_s": 4.78, "resistivity_times_mean_free_path_1e-16_ohm_m2": 10.7, "lowest_plasma_frequency_eV": 2.63, "highest_plasma_frequency_eV": 5.77, "resistivity_times_mean_free_path_along_best_axis_1e-16_ohm_m2": 8.42, "resistivity_times_mean_free_path_along_worst_axis_1e-16_ohm_m2": 24.1}, "structure": {"cell": {"a": 3.904, "c": 12.906}, "sites": [["Y", "2b", 0, 0, 0.25], ["Ni", "2a", 0, 0, 0], ["Ni", "4f", "1/3", "2/3", 0.0847], ["Si", "4f", "1/3", "2/3", 0.5962]], "relaxed_in": "r²SCAN", "starting_structure": "a calculated one from the Alexandria database"}, "ground_state": {"method": "r²SCAN", "program": "dft", "energy_above_hull_meV_per_atom": 34, "magnetic_order": "none"}, "notes_on_the_results": {"notes": ["The plasma frequency is 5.77 eV in the ab plane and 2.63 along c, with a root mean square of 4.95. On their own k-mesh, these sums have 0.58 states per eV and atom at the Fermi level.", "The resistivity times λ is 8.42 × 10⁻¹⁶ Ω m² in the ab plane and 24.1 along c, with a harmonic mean of 10.7.", "The remaining notes are on the crystal's structure and ground state.", "The crystal lies 34 meV per atom above another structure of this formula, one from Alexandria in space group C2/m."]}, "run_times": {"this_property": ["r²SCAN single point with band energies (12 atoms, 300 k-points, bands at 57 k-points): 28 s on 4 vCPUs (Intel Xeon).", "r²SCAN single point with band energies, 4 runs (12 atoms, 300 k-points): from 10 s (bands at 244 k-points) to 14 s (bands at 320 k-points) on 16 vCPUs, summing to 50 s.", "BoltzTraP2, band interpolation and Boltzmann transport, 3 runs (12 atoms, 9 bands): from 8 s (57 irreducible k-points) to 8 s (244 irreducible k-points) on 4 vCPUs (AMD EPYC), summing to 24 s.", "Together these used 17 vCPU-minutes."]}}